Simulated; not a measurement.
{"formula": "P", "space_group": "P-1", "property": "orbital make-up of the electronic states", "method": {"name": "r²SCAN+rVV10, with Löwdin's projections of the states", "program": "our DFT code", "known_error": "In our tests on 61 crystals, our DFT code and VASP agreed within 0.05 eV on a centre and 1 point on a share nine times in ten, but another choice of orbitals often changes a share by 10 to 60% of itself, and typically moves a centre by 0.1 eV, or by 0.3 for an early metal's d and 0.7 for a metal's p."}, "notes": ["Our DFT code projects the states on free atoms' orbitals, made orthogonal by Löwdin's method, and our own script averages over energy, so counts and shares are approximate.", "A shell's centre is the mean energy of the middle 80% of its filled states, over all its element's atoms, and its marks are the means around their 10% and 90% points. Its count includes its share of the bonds, so a formally empty shell has one too.", "Energies are from the valence-band top, and states are counted down to −17 eV. A shell may have gaps between its marks, so its centre is a mean and needn't be a level. Weight in a distant band can pull a mark far out, and the centre too.", "The shares of the highest filled and the lowest empty state are means over any states that are degenerate with them. Those within 0.3 eV can differ, since a flatter band nearby can outweigh that state.", "The rest of the states lies in shells that aren't named, such as most elements' outer s, or in no orbital, as between the atoms.", "The remaining notes are on the crystal's structure and ground state.", "The gap in r²SCAN+rVV10 is typically 20 to 30% too narrow, by our tests."], "values": {"filled_shells": {"P 3p": {"electrons_per_atom": 3.3, "centre_eV": -3.73, "lower_mark_eV": -9.9, "upper_mark_eV": -0.7}}, "shares_within_0.3_eV_of_the_valence_band_top_percent": {"P 3p": 90, "the rest": 10}, "shares_within_0.3_eV_of_the_conduction_band_bottom_percent": {"P 3p": 73, "the rest": 27}, "shares_of_the_highest_filled_state_percent": {"P 3p": 88, "the rest": 12}, "shares_of_the_lowest_empty_state_percent": {"P 3p": 74, "the rest": 26}}, "structure": {"cell": {"a": 7.134, "b": 11.683, "c": 12.378, "alpha": 105.02, "beta": 107.14, "gamma": 96.34}, "sites": [["P", "2i", 0.0043, 0.4297, 0.3366], ["P", "2i", 0.0362, 0.9495, 0.4209], ["P", "2i", 0.0379, 0.1029, 0.3457], ["P", "2i", 0.0368, 0.4731, 0.7955], ["P", "2i", 0.0466, 0.9887, 0.8462], ["P", "2i", 0.0823, 0.4172, 0.0657], ["P", "2i", 0.1193, 0.8342, 0.9081], ["P", "2i", 0.1811, 0.27, 0.1345], ["P", "2i", 0.2306, 0.6586, 0.3328], ["P", "2i", 0.2343, 0.8273, 0.6478], ["P", "2i", 0.2421, 0.7242, 0.7733], ["P", "2i", 0.2506, 0.1858, 0.6565], ["P", "2i", 0.2574, 0.7756, 0.2233], ["P", "2i", 0.2899, 0.3689, 0.3291], ["P", "2i", 0.298, 0.2406, 0.848], ["P", "2i", 0.3635, 0.0808, 0.9055], ["P", "2i", 0.3842, 0.6705, 0.089], ["P", "2i", 0.4038, 0.4989, 0.1291], ["P", "2i", 0.4628, 0.5449, 0.3249], ["P", "2i", 0.4889, 0.9736, 0.7724], ["P", "2i", 0.4891, 0.0824, 0.65]], "relaxed_in": "r²SCAN+rVV10", "starting_structure": "a calculated one from the Materials Project"}, "ground_state": {"method": "r²SCAN+rVV10", "program": "our DFT code", "energy_above_hull_meV_per_atom": 0, "magnetic_order": "none"}, "run_times": {"this_property": ["Our DFT code, r²SCAN+rVV10 single point with density of states (42 atoms, 36 k-points, 200-point k-mesh for the density of states): 98 s on 16 vCPUs (AMD EPYC)."]}}